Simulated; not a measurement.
{"formula": "LaIrGa4", "space_group": "Cmcm", "property": "optical response and colour of a metal", "method": {"name": "r²SCAN", "program": "dft", "known_error": "In our tests on 21 metals, its reflectance near 633 nm missed the measured one by 4 percentage points in the median, but by 19 to 28 in copper, TiN and AuAl₂, and in an earlier test by 38 in VN."}, "notes": ["The spectrum is that of independent particles, without local fields or spin–orbit coupling. The free electrons' damping isn't calculated, but taken as 0.1 eV. The transitions between bands are smeared by 0.1 eV, and their lifetimes, which would smooth peaks and dips, are left out.", "A reflectance is a flat surface's at normal incidence, and the colour is that of its mirror reflection in daylight. They and ε are means over polarisations. The film is free-standing and has that mean ε, and the sunlight is AM1.5G. The sphere is far smaller than the wavelength, and a value for a range is a mean over photon energy.", "r²SCAN misplaces the f levels of La, so the transitions from or to them are unreliable.", "The lowest plasmon is taken as the first energy at which ε₁ rises through zero with an ε₂ under 2, or under 5 if that zero is sharp. The strongest peak of energy loss can lie far higher. Over 8 eV ε₁ often grazes zero, so the plasmon can be many eV wide, and another zero could have counted. Its energy hasn't been tested against measurement."], "structure": {"cell": {"a": 4.304, "b": 16.098, "c": 6.661}, "sites": [["La", "4c", 0, 0.3819, 0.25], ["Ir", "4c", 0, 0.7207, 0.25], ["Ga", "4a", 0, 0, 0], ["Ga", "4c", 0, 0.5696, 0.25], ["Ga", "8f", 0, 0.1865, 0.0528]], "relaxed_in": "r²SCAN", "starting_structure": "a calculated one from the Alexandria database"}, "values": {"unscreened_plasma_energy_of_free_electrons_eV": 4.36, "least_unscreened_plasma_energy_over_polarisations_eV": 3.02, "polarisation_of_plasmon_and_onset": "along a", "lowest_plasmon_eV": 14.31, "interband_onset_eV": null, "reflectance_percent": {"450 nm": 57, "550 nm": 58, "633 nm": 62, "650 nm": 62}, "permittivity_at_633_nm": {"ε1": -5.7, "ε2": 22}, "interband_ε2": {"0.5 eV": 59, "0.75 eV": 57, "1 eV": 44, "1.25 eV": 35, "1.5 eV": 30, "2 eV": 21, "3 eV": 13, "5 eV": 8.2}, "plasmonic_quality_−ε1/ε2_at_633_nm": 0.26, "colour_CIELAB": {"L*": 81, "a*": 2, "b*": 2, "C*": 2}, "sunlight_absorbed_by_an_opaque_piece_percent": 37, "daylight_through_a_10_nm_film_percent": 22, "width_of_hyperbolic_range_eV": 0.0, "absorption_of_a_small_sphere_in_water_um2_per_um3": {"400 to 700 nm": 15, "700 to 1350 nm": 4.3}, "mean_interband_ε2_from_800_to_2500_nm": 44}, "ground_state": {"method": "r²SCAN", "program": "dft", "energy_above_hull_meV_per_atom": 49, "magnetic_order": "none"}, "notes_on_the_results": {"notes": ["The free electrons' plasma energy is 4.36 eV (5.6 along a, 3.0 along b and 4.1 along c). The plasmon is given for light polarised along a, where the crystal conducts best. With the transitions between bands, the lowest plasmon lies at 14.31 eV, where that polarisation's ε₁ rises through zero and ε₂, with the free electrons' part, is 0.61.", "For light polarised along a, the ε₂ of the transitions between bands is already over 1 at 0.3 eV, the lowest energy that is looked at, so no onset is given. A clear window, in which it stays under 1 just above the plasmon, is looked for only where the plasmon lies under 5 eV.", "At 633 nm, depending on the polarisation, it reflects 66% along a, 58% along b and 61% along c, a contrast of 8 points.", "The absorption of a small sphere of it in water has no strong, clear peak between 0.5 and 5 eV, but rises to 62 μm² per μm³ by 5 eV. The sphere's plasmon needs ε₁ near −3.5 and a small ε₂.", "From 1.44 eV to 2.37 eV, ε₁ is negative for one polarisation and positive for another, and that is the widest of several such stretches. But to count as hyperbolic it has to be larger in size than ε₂ in both, and no such range is 0.05 eV wide. Within that stretch it comes nearest at 1.76 eV, where ε is −13 + 23i along a, 1.9 + 28i along b and −5.9 + 24i along c."]}, "run_times": {"this_property": ["r²SCAN single point with independent-particle optics (12 atoms, 320 k-points, 80-point k-mesh for the optics, 183 bands, k·p interpolation between the k-points): 2.7 min on 4 vCPUs (AMD EPYC)."]}}